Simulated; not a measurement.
{"formula": "TaRuPd2", "space_group": "P4/mmm", "property": "Mössbauer parameters", "of": {"nucleus": "99Ru"}, "method": {"name": "r²SCAN", "program": "dft", "known_error": "In our tests its isomer shifts missed 11 measured ones by 0.06 mm/s on average, of a range of 1.9."}, "notes": ["The parameters are for atoms at rest. Velocities are for the γ ray of 89.4 keV. The coupling is eQVzz, for the excited level's tabulated quadrupole moment Q of +231 mb (Stone, IAEA, INDC(NDS)-0833, 2021).", "The isomer shift is against Ru metal, from the density at the nucleus by a straight line that is fitted to the measured shifts of 11 sites. Four of those are complex ions, which we calculated in salts of our own choice. We haven't compared this nucleus's calculated couplings with measured ones.", "Spin–orbit coupling is left out, which can move the gradients at and beside Ta. In our tests it moved some heavy elements' by next to nothing, and Bi's in Bi₂Se₃ by over half."], "structure": {"cell": {"a": 3.828, "c": 4.065}, "sites": [["Ta", "1a", 0, 0, 0], ["Ru", "1c", 0.5, 0.5, 0], ["Pd", "2e", 0, 0.5, 0.5]], "relaxed_in": "r²SCAN", "starting_structure": "a calculated one, made by putting other elements into a structure from the Materials Project or the Crystallography Open Database and relaxing it with the learned potential PET-OMat"}, "values": {"sites": {"Ru": {"isomer_shift_mm_per_s": -0.19, "quadrupole_coupling_mm_per_s": -0.4, "Vzz_1e21_V_per_m2": -5.17, "asymmetry": 0, "Vzz_axis": "along c"}}}, "ground_state": {"method": "r²SCAN", "program": "dft", "energy_above_hull_meV_per_atom": 57, "magnetic_order": "none"}, "notes_on_the_results": {"notes": ["By Löwdin's projections, Ru's d orbitals hold 7.42 electrons, and dxy + dx²−y² − (dxz + dyz)/2 − dz² is +0.03, with z along the axis of Vzz. These counts move charge from anions to cations, so they compare only between sites with like neighbours, and to about 0.03 electron. A positive imbalance makes Vzz more positive, but uneven p orbitals, which aren't counted, often outweigh it."]}, "run_times": {"this_property": ["r²SCAN single point with electric field gradients (4 atoms, 16,758 k-points): 13 s on 16 vCPUs (AMD EPYC).", "r²SCAN single point with electric field gradients (4 atoms, 6,300 k-points): 24 s on 4 vCPUs (AMD EPYC).", "r²SCAN single point (4 atoms, 3,528 k-points): 22 s on 4 vCPUs (Intel Xeon).", "Together these used 6.5 vCPU-minutes."]}}